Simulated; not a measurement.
{"formula": "BiMn2O5", "space_group": "Pbam", "property": "the elastic constants, and the bulk, shear and Young's moduli", "method": {"name": "small strains, starting from the crystal as relaxed in r²SCAN+D3", "program": "our DFT code", "run_in": "r²SCAN+D3", "as_run": ["Our DFT code strained the relaxed crystal, in r²SCAN+D3."], "by_quantity": ["bulk modulus: r²SCAN+D3, Hill's mean"], "in_general": "The cell is strained slightly along each independent direction, its atoms are relaxed, and the elastic constants are read from the stresses, in the ground state's own method and magnetic order. The moduli are Hill's means for a dense polycrystal at 0 K. They say how a perfect crystal gives at first, and nothing of when it yields or breaks. Our DFT code, VASP or ABINIT gives the forces and stresses, and our own scripts fit the constants to them. Outside our DFT code they also relax the atoms, and they correct VASP's stress for its cutoff."}, "notes": ["Our DFT code strained the relaxed crystal, in r²SCAN+D3."], "values": {"bulk_modulus_in_GPa": 154, "shear_modulus_in_GPa": 76, "Young's_modulus_in_GPa": 197}, "structure": {"cell": {"a": 7.494, "b": 8.54, "c": 5.721}, "sites": [["Bi", "4g", 0.1552, 0.3331, 0], ["Mn", "4e", 0, 0, 0.26], ["Mn", "4h", 0.0943, 0.649, 0.5], ["O", "4f", 0, 0.5, 0.2849], ["O", "4g", 0.155, 0.0545, 0], ["O", "4h", 0.1458, 0.0725, 0.5], ["O", "8i", 0.1112, 0.7997, 0.2541]], "relaxed_in": "r²SCAN+D3", "starting_structure": "a measured one from the Crystallography Open Database"}, "notes_on_the_results": {"notes": ["Elastic constants in GPa (atoms relaxed under strains of about 1%, x along a and y in the plane of a and b): C₁₁ = 173, C₁₂ = 112, C₁₃ = 95.4, C₂₂ = 323, C₂₃ = 128, C₃₃ = 296, C₄₄ = 85.7, C₅₅ = 79.9, C₆₆ = 73.0.", "A polycrystal, by Hill's mean: bulk modulus 154 GPa, shear modulus 76.4 GPa, Young's modulus 197 GPa, Poisson's ratio 0.29."]}, "run_times": {"this_calculation": ["Our DFT code, r²SCAN+D3 relaxation in a fixed cell for the elastic constants, 7 runs (64 atoms, 36 k-points, spin-polarised): from 85 s (3 steps) to 6.6 min (7 steps) on 16 vCPUs, summing to 24 min."]}}